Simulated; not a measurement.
{"formula": "Ba3RhO5", "space_group": "P4/mbm", "property": "band gap and magnetic moments under pressure", "method": {"name": "r²SCAN, from cells of slightly less and more volume with the shape and atoms relaxed, at 0 K", "program": "dft", "known_error": "In our tests of r²SCAN on nine mostly stiff crystals without moments, the gap's dE/d ln V was on average 1.0 eV from the measured one and its dE/dP 7 meV per GPa, though a soft crystal's error per GPa can be many times that, and those tests say nothing of a magnet's slopes."}, "notes": ["The remaining notes are on the crystal's structure and ground state.", "r²SCAN can choose the wrong magnetic order, or give one to a crystal that really has none."], "caution": "The crystal's structure or ground state is in some doubt; see the notes after the results.", "values": {"gap_slope_with_pressure_meV_per_GPa": -29.4, "gap_slope_with_log_volume_eV": 2.23, "least_direct_gap_slope_with_log_volume_eV": 2.17, "log_moment_slope_with_log_volume": 0.08, "hydrostatic_bulk_modulus_GPa": 75.9}, "structure": {"cell": {"a": 7.203, "c": 6.214}, "sites": [["Ba", "2a", 0, 0, 0], ["Ba", "4h", 0.1747, 0.6747, 0.5], ["Rh", "2d", 0, 0.5, 0], ["O", "2b", 0, 0, 0.5], ["O", "8k", 0.3668, 0.8668, 0.2126]], "relaxed_in": "r²SCAN", "starting_structure": "a calculated one from the Alexandria database"}, "ground_state": {"method": "r²SCAN", "program": "dft", "energy_above_hull_meV_per_atom": 74, "band_gap_eV": 0.34, "magnetic_order": "ferromagnetic"}, "notes_on_the_results": {"notes": ["With 1% less and more volume (steps of 0.01 in ln V), and the shape and atoms relaxed, in the same magnetic order, the pressure changes by +0.77 and −0.74 GPa, which is a bulk modulus of 75.9 GPa. Each 1% of volume changes a by 0.42% and c by 0.17%.", "The r²SCAN gap changes by −23 meV when squeezed and by +22 meV when stretched, so dE/d ln V is 2.23 eV and dE/dP is −29.4 meV per GPa.", "The least direct gap changes by −22 meV when squeezed and by +22 meV when stretched, so its dE/d ln V is 2.17 eV and its dE/dP is −28.6 meV per GPa.", "The integral of the spin density's size, which is 0.36 μB per atom, changes by −0.08% when squeezed and by +0.08% when stretched, so d ln m/d ln V is 0.08. The net moment doesn't change.", "The remaining notes are on the crystal's structure and ground state.", "Without a U, the gap in r²SCAN of a compound with moments on an open d shell can be several times too narrow.", "The ground state leaves out spin–orbit coupling, which is strong on Rh, and can change or remove the moments, and with them the order and any gap."]}, "run_times": {"this_property": ["r²SCAN relaxation in a fixed cell, 5 runs (18 atoms, 150 k-points, spin-polarised): from 18 s (1 step) to 42 s (3 steps) on 16 vCPUs (Intel Xeon), summing to 2.5 min.", "r²SCAN single point with band energies, 3 runs (18 atoms, 150 k-points, bands at 31 k-points, spin-polarised): 20 to 28 s each on 16 vCPUs (Intel Xeon), summing to 72 s.", "Together these used 59 vCPU-minutes."]}}